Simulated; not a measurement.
{"formula": "Mg2CuGe", "space_group": "P2_1/m", "property": "Bader charges", "method": {"name": "r²SCAN, with Bader's analysis of the density", "program": "our DFT code", "known_error": "In our tests on over 100 crystals, our DFT code's and VASP's mean charges of an element differed by 0.01 e in the median, and by about 0.3 e at most, in perchlorates, where our DFT code's match a calculation with all the electrons."}, "notes": ["A Bader charge is not an oxidation state: in a salt it's usually smaller, and in an alloy it also counts how the atoms share the space.", "Our own script averages the atoms' charges, and gives any maximum of the density on a bond between two like atoms of a non-metal or metalloid to those atoms.", "Electrons between the atoms, as in an electride, count as an atom's unless the density has a maximum there."], "structure": {"cell": {"a": 5.308, "b": 4.168, "c": 6.616, "beta": 109.6}, "sites": [["Mg", "2e", 0.1503, 0.25, 0.4192], ["Mg", "2e", 0.2262, 0.25, 0.9212], ["Cu", "2e", 0.6112, 0.25, 0.3215], ["Ge", "2e", 0.6626, 0.25, 0.7665]], "relaxed_in": "r²SCAN", "starting_structure": "a calculated one from the Alexandria database"}, "values": {"mean_charges_e": {"Mg": 1.55, "Cu": -1.38, "Ge": -1.71}, "mean_basin_volumes_Å3": {"Mg": 6.6, "Cu": 24.8, "Ge": 30.8}}, "ground_state": {"method": "r²SCAN", "program": "our DFT code", "energy_above_hull_meV_per_atom": 139, "magnetic_order": "none"}, "run_times": {"this_property": ["Our DFT code, r²SCAN single point with Bader charges (8 atoms, 630 k-points): 9 s on 16 vCPUs (AMD EPYC)."]}}